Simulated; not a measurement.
{"material": "amorphous Be₀.₉La₀.₁O₁.₀₅ on GaN", "family": "amorphous insulators on GaN and silicon carbide", "design": {"channel": "GaN", "host": "Be", "guest": "La", "share": 0.1, "nitrogen": 0}, "what": "one periodic stack of amorphous Be₀.₉La₀.₁O₁.₀₅ and GaN(0001), with two interfaces", "formula": "Be68Ga120La8H18N120O89", "method": "Quenched from the melt with the learned potential PET-MAD, and partly relaxed in r²SCAN with the channel's inner planes held. The barriers use this stack's line-up, HSE06 edges for the channel, and dielectric-dependent PBE0 edges for the vibrating glass. The channel is two mirrored halves, whose backs are capped with hydrogen and face each other across a gap.", "check_against_measurements": {"summary": "Barriers for holes were compared with 18 photoemission values from three groups, mostly of simple oxides on GaN. A change of insulator within one group's values was 0.63 eV off, against 1.03 eV for predicting no change, but among the metal oxides alone it was hardly better than predicting no change. Barriers for electrons failed the same check (1.6 eV off, no better than no change), and oxynitrides, the interface's own dipole and the other properties are unchecked.", "properties": {"barrier for holes": {"bar": "missed, with an error in a change of 0.63 eV, where 0.5 was allowed and predicting no change gives 1.03", "least_change_taken_as_resolved": "0.65 eV"}}, "failed": {"barrier for electrons": "an error in a change of 1.63 eV, against a bar of 0.50 and 1.60 for predicting no change"}}, "known_limit": "Against 12 measured cases on GaN and SiC, ten of this method's conduction edges were within about 0.8 eV, as often high as low. MgO's was about 3 eV too low, and that of an oxide of Al and Ti 1.5 eV too high. So a change in the barrier for electrons between insulators was no better than predicting none.", "caveats": ["By our own rule, a cell is partly crystallised if its cations' strongest Bragg peak is over half a perfect crystal's. Glassy ones have 0.15 to 0.4 of it, and some lie between.", "The hybrid's gaps of these glasses can miss those of real films by about 2 eV either way. Silica's is 9.9 eV against a measured 8.9 (Afanas'ev and Stesmans, 2000), and MgO's barriers on GaN are 2.3 eV for holes and 0.1 for electrons, against a measured 1.2 and 2.8 (Supardan and colleagues, 2019)."], "quench_ps": 14.4, "partly_crystallised": false, "strongest_bragg_peak_of_the_cations": 0.112, "barriers_ev": {"electrons": 2.643, "holes": 1.715}, "r2scan_gap_at_one_k_point_ev": 2.201, "largest_force_left_ev_angstrom": 0.03, "structure_from_learned_potential": {"lattice_angstrom": [[9.567, 5.524, 0.0], [-9.567, 5.524, 0.0], [0.0, 0.0, 45.792]], "sites_fractional": [["Ga", 0.0021, 0.4988, 0.6132], ["Ga", 0.1659, 0.837, 0.6154], ["Ga", 0.0032, 0.0048, 0.6099], ["Ga", 0.1766, 0.3414, 0.6129], ["Ga", 0.3421, 0.674, 0.6136], ["Ga", 0.3359, 0.1711, 0.6134], ["Ga", 0.5019, 0.5015, 0.6118], ["Ga", 0.6764, 0.8396, 0.6115], ["Ga", 0.5055, 0.0001, 0.6124], ["Ga", 0.6672, 0.3311, 0.6137], ["Ga", 0.8284, 0.6622, 0.6136], ["Ga", 0.8406, 0.1705, 0.6095], ["N", 0.17, 0.6711, 0.6011], ["N", 0.3364, 0.0022, 0.6004], ["N", 0.1719, 0.1729, 0.598], ["N", 0.3396, 0.5079, 0.5981], ["N", 0.5065, 0.8356, 0.5982], ["N", 0.5026, 0.3335, 0.5987], ["N", 0.6672, 0.6675, 0.5983], ["N", 0.8382, 0.0046, 0.5964], ["N", 0.6695, 0.1689, 0.5984], ["N", 0.8344, 0.4977, 0.5993], ["N", 0.9971, 0.8301, 0.5993], ["N", 0.0091, 0.3378, 0.5981], ["Ga", 0.1673, 0.6676, 0.5572], ["Ga", 0.3334, 0.0002, 0.5569], ["Ga", 0.1678, 0.1682, 0.5558], ["Ga", 0.3342, 0.5013, 0.5559], ["Ga", 0.5006, 0.8331, 0.5559], ["Ga", 0.5002, 0.333, 0.5562], ["Ga", 0.6668, 0.6666, 0.5559], ["Ga", 0.8337, 0.0002, 0.5547], ["Ga", 0.6664, 0.1673, 0.5559], ["Ga", 0.8333, 0.4995, 0.5565], ["Ga", 0.9994, 0.8319, 0.5565], ["Ga", 0.002, 0.3345, 0.5557], ["N", 0.0, 0.5, 0.542], ["N", 0.1667, 0.8333, 0.542], ["N", 0.0, 0.0, 0.542], ["N", 0.1667, 0.3333, 0.542], ["N", 0.3333, 0.6667, 0.542], ["N", 0.3333, 0.1667, 0.542], ["N", 0.5, 0.5, 0.542], ["N", 0.6667, 0.8333, 0.542], ["N", 0.5, 0.0, 0.542], ["N", 0.6667, 0.3333, 0.542], ["N", 0.8333, 0.6667, 0.542], ["N", 0.8333, 0.1667, 0.542], ["Ga", 0.0, 0.5, 0.4993], ["Ga", 0.1667, 0.8333, 0.4993], ["Ga", 0.0, 0.0, 0.4993], ["Ga", 0.1667, 0.3333, 0.4993], ["Ga", 0.3333, 0.6667, 0.4993], ["Ga", 0.3333, 0.1667, 0.4993], ["Ga", 0.5, 0.5, 0.4993], ["Ga", 0.6667, 0.8333, 0.4993], ["Ga", 0.5, 0.0, 0.4993], ["Ga", 0.6667, 0.3333, 0.4993], ["Ga", 0.8333, 0.6667, 0.4993], ["Ga", 0.8333, 0.1667, 0.4993], ["N", 0.1667, 0.6667, 0.4853], ["N", 0.3333, 1.0, 0.4853], ["N", 0.1667, 0.1667, 0.4853], ["N", 0.3333, 0.5, 0.4853], ["N", 0.5, 0.8333, 0.4853], ["N", 0.5, 0.3333, 0.4853], ["N", 0.6667, 0.6667, 0.4853], ["N", 0.8333, 1.0, 0.4853], ["N", 0.6667, 0.1667, 0.4853], ["N", 0.8333, 0.5, 0.4853], ["N", 0.0, 0.8333, 0.4853], ["N", 1.0, 0.3333, 0.4853], ["Ga", 0.1667, 0.6667, 0.4426], ["Ga", 0.3333, 1.0, 0.4426], ["Ga", 0.1667, 0.1667, 0.4426], ["Ga", 0.3333, 0.5, 0.4426], ["Ga", 0.5, 0.8333, 0.4426], ["Ga", 0.5, 0.3333, 0.4426], ["Ga", 0.6667, 0.6667, 0.4426], ["Ga", 0.8333, 1.0, 0.4426], ["Ga", 0.6667, 0.1667, 0.4426], ["Ga", 0.8333, 0.5, 0.4426], ["Ga", 0.0, 0.8333, 0.4426], ["Ga", 1.0, 0.3333, 0.4426], ["N", 0.0, 0.5, 0.4286], ["N", 0.1667, 0.8333, 0.4286], ["N", 0.0, 0.0, 0.4286], ["N", 0.1667, 0.3333, 0.4286], ["N", 0.3333, 0.6667, 0.4286], ["N", 0.3333, 0.1667, 0.4286], ["N", 0.5, 0.5, 0.4286], ["N", 0.6667, 0.8333, 0.4286], ["N", 0.5, 0.0, 0.4286], ["N", 0.6667, 0.3333, 0.4286], ["N", 0.8333, 0.6667, 0.4286], ["N", 0.8333, 0.1667, 0.4286], ["Ga", 0.0, 0.5, 0.3859], ["Ga", 0.1667, 0.8333, 0.3859], ["Ga", 0.0, 0.0, 0.3859], ["Ga", 0.1667, 0.3333, 0.3859], ["Ga", 0.3333, 0.6667, 0.3859], ["Ga", 0.3333, 0.1667, 0.3859], ["Ga", 0.5, 0.5, 0.3859], ["Ga", 0.6667, 0.8333, 0.3859], ["Ga", 0.5, 0.0, 0.3859], ["Ga", 0.6667, 0.3333, 0.3859], ["Ga", 0.8333, 0.6667, 0.3859], ["Ga", 0.8333, 0.1667, 0.3859], ["N", 0.1667, 0.6667, 0.3719], ["N", 0.3333, 1.0, 0.3719], ["N", 0.1667, 0.1667, 0.3719], ["N", 0.3333, 0.5, 0.3719], ["N", 0.5, 0.8333, 0.3719], ["N", 0.5, 0.3333, 0.3719], ["N", 0.6667, 0.6667, 0.3719], ["N", 0.8333, 1.0, 0.3719], ["N", 0.6667, 0.1667, 0.3719], ["N", 0.8333, 0.5, 0.3719], ["N", 0.0, 0.8333, 0.3719], ["N", 1.0, 0.3333, 0.3719], ["H", 0.3333, 1.0, 0.3496], ["H", 0.1667, 0.1667, 0.3496], ["H", 0.3333, 0.5, 0.3496], ["H", 0.5, 0.8333, 0.3496], ["H", 0.6667, 0.6667, 0.3496], ["H", 0.6667, 0.1667, 0.3496], ["H", 0.8333, 0.5, 0.3496], ["H", 0.0, 0.8333, 0.3496], ["H", 1.0, 0.3333, 0.3496], ["Ga", 0.0002, 0.4995, 0.0005], ["Ga", 0.1613, 0.824, 0.0002], ["Ga", 0.9976, 0.998, 0.0018], ["Ga", 0.1686, 0.3336, 0.0019], ["Ga", 0.3315, 0.6631, 0.0012], ["Ga", 0.333, 0.1664, 0.0005], ["Ga", 0.501, 0.5027, 0.0019], ["Ga", 0.6681, 0.8399, 0.0007], ["Ga", 0.5037, 0.0019, 0.9994], ["Ga", 0.6717, 0.3367, 0.9984], ["Ga", 0.8278, 0.6717, 0.9977], ["Ga", 0.8362, 0.1696, 0.0015], ["N", 0.1664, 0.6628, 0.0153], ["N", 0.3318, 0.9964, 0.0123], ["N", 0.1657, 0.1648, 0.0145], ["N", 0.3335, 0.4991, 0.0155], ["N", 0.4972, 0.8327, 0.0136], ["N", 0.5029, 0.334, 0.0132], ["N", 0.6659, 0.6714, 0.0146], ["N", 0.8348, 0.0039, 0.0157], ["N", 0.6664, 0.1689, 0.0143], ["N", 0.8344, 0.5068, 0.0126], ["N", 0.9979, 0.8298, 0.0139], ["N", 0.0029, 0.335, 0.0147], ["Ga", 0.1666, 0.666, 0.0572], ["Ga", 0.3332, 0.9991, 0.0561], ["Ga", 0.1664, 0.1662, 0.0571], ["Ga", 0.3335, 0.5002, 0.0575], ["Ga", 0.4998, 0.8333, 0.0565], ["Ga", 0.5011, 0.3334, 0.0564], ["Ga", 0.6675, 0.6678, 0.0569], ["Ga", 0.8335, 0.0006, 0.0574], ["Ga", 0.6665, 0.1672, 0.0566], ["Ga", 0.8334, 0.5014, 0.0559], ["Ga", 0.9993, 0.8319, 0.0565], ["Ga", 0.0003, 0.3336, 0.0572], ["N", 0.0, 0.5, 0.0707], ["N", 0.1667, 0.8333, 0.0707], ["N", 0.0, 0.0, 0.0707], ["N", 0.1667, 0.3333, 0.0707], ["N", 0.3333, 0.6667, 0.0707], ["N", 0.3333, 0.1667, 0.0707], ["N", 0.5, 0.5, 0.0707], ["N", 0.6667, 0.8333, 0.0707], ["N", 0.5, 0.0, 0.0707], ["N", 0.6667, 0.3333, 0.0707], ["N", 0.8333, 0.6667, 0.0707], ["N", 0.8333, 0.1667, 0.0707], ["Ga", 0.0, 0.5, 0.1134], ["Ga", 0.1667, 0.8333, 0.1134], ["Ga", 0.0, 0.0, 0.1134], ["Ga", 0.1667, 0.3333, 0.1134], ["Ga", 0.3333, 0.6667, 0.1134], ["Ga", 0.3333, 0.1667, 0.1134], ["Ga", 0.5, 0.5, 0.1134], ["Ga", 0.6667, 0.8333, 0.1134], ["Ga", 0.5, 0.0, 0.1134], ["Ga", 0.6667, 0.3333, 0.1134], ["Ga", 0.8333, 0.6667, 0.1134], ["Ga", 0.8333, 0.1667, 0.1134], ["N", 0.1667, 0.6667, 0.1274], ["N", 0.3333, 1.0, 0.1274], ["N", 0.1667, 0.1667, 0.1274], ["N", 0.3333, 0.5, 0.1274], ["N", 0.5, 0.8333, 0.1274], ["N", 0.5, 0.3333, 0.1274], ["N", 0.6667, 0.6667, 0.1274], ["N", 0.8333, 1.0, 0.1274], ["N", 0.6667, 0.1667, 0.1274], ["N", 0.8333, 0.5, 0.1274], ["N", 0.0, 0.8333, 0.1274], ["N", 1.0, 0.3333, 0.1274], ["Ga", 0.1667, 0.6667, 0.1702], ["Ga", 0.3333, 1.0, 0.1702], ["Ga", 0.1667, 0.1667, 0.1702], ["Ga", 0.3333, 0.5, 0.1702], ["Ga", 0.5, 0.8333, 0.1702], ["Ga", 0.5, 0.3333, 0.1702], ["Ga", 0.6667, 0.6667, 0.1702], ["Ga", 0.8333, 1.0, 0.1702], ["Ga", 0.6667, 0.1667, 0.1702], ["Ga", 0.8333, 0.5, 0.1702], ["Ga", 0.0, 0.8333, 0.1702], ["Ga", 1.0, 0.3333, 0.1702], ["N", 0.0, 0.5, 0.1841], ["N", 0.1667, 0.8333, 0.1841], ["N", 0.0, 0.0, 0.1841], ["N", 0.1667, 0.3333, 0.1841], ["N", 0.3333, 0.6667, 0.1841], ["N", 0.3333, 0.1667, 0.1841], ["N", 0.5, 0.5, 0.1841], ["N", 0.6667, 0.8333, 0.1841], ["N", 0.5, 0.0, 0.1841], ["N", 0.6667, 0.3333, 0.1841], ["N", 0.8333, 0.6667, 0.1841], ["N", 0.8333, 0.1667, 0.1841], ["Ga", 0.0, 0.5, 0.2269], ["Ga", 0.1667, 0.8333, 0.2269], ["Ga", 0.0, 0.0, 0.2269], ["Ga", 0.1667, 0.3333, 0.2269], ["Ga", 0.3333, 0.6667, 0.2269], ["Ga", 0.3333, 0.1667, 0.2269], ["Ga", 0.5, 0.5, 0.2269], ["Ga", 0.6667, 0.8333, 0.2269], ["Ga", 0.5, 0.0, 0.2269], ["Ga", 0.6667, 0.3333, 0.2269], ["Ga", 0.8333, 0.6667, 0.2269], ["Ga", 0.8333, 0.1667, 0.2269], ["N", 0.1667, 0.6667, 0.2408], ["N", 0.3333, 1.0, 0.2408], ["N", 0.1667, 0.1667, 0.2408], ["N", 0.3333, 0.5, 0.2408], ["N", 0.5, 0.8333, 0.2408], ["N", 0.5, 0.3333, 0.2408], ["N", 0.6667, 0.6667, 0.2408], ["N", 0.8333, 1.0, 0.2408], ["N", 0.6667, 0.1667, 0.2408], ["N", 0.8333, 0.5, 0.2408], ["N", 0.0, 0.8333, 0.2408], ["N", 1.0, 0.3333, 0.2408], ["H", 0.3333, 1.0, 0.2631], ["H", 0.1667, 0.1667, 0.2631], ["H", 0.3333, 0.5, 0.2631], ["H", 0.5, 0.8333, 0.2631], ["H", 0.6667, 0.6667, 0.2631], ["H", 0.6667, 0.1667, 0.2631], ["H", 0.8333, 0.5, 0.2631], ["H", 0.0, 0.8333, 0.2631], ["H", 1.0, 0.3333, 0.2631], ["O", 0.2434, 0.4858, 0.7908], ["Be", 0.9514, 0.3182, 0.6656], ["O", 0.2242, 0.3879, 0.6524], ["O", 0.4503, 0.6892, 0.8341], ["Be", 0.0797, 0.7564, 0.7452], ["Be", 0.6351, 0.0841, 0.7589], ["O", 0.335, 0.1605, 0.8901], ["O", 0.4545, 0.4465, 0.8715], ["O", 0.5798, 0.9689, 0.8411], ["O", 0.8468, 0.9447, 0.7736], ["Be", 0.836, 0.621, 0.8515], ["O", 0.1832, 0.6407, 0.9152], ["O", 0.6862, 0.1527, 0.6925], ["Be", 0.6341, 0.0058, 0.714], ["Be", 0.4262, 0.01, 0.7116], ["O", 0.1167, 0.1638, 0.7836], ["O", 0.7785, 0.6098, 0.6524], ["O", 0.542, 0.9889, 0.6516], ["O", 0.7366, 0.2288, 0.8194], ["Be", 0.6757, 0.3038, 0.7991], ["O", 0.0507, 0.8586, 0.9178], ["Be", 0.1295, 0.2016, 0.7513], ["O", 0.3257, 0.813, 0.865], ["O", 0.6332, 0.2176, 0.7692], ["Be", 0.6303, 0.0626, 0.8157], ["Be", 0.3878, 0.14, 0.8136], ["O", 0.8428, 0.7295, 0.8765], ["O", 0.6498, 0.4909, 0.6982], ["O", 0.1838, 0.3453, 0.7394], ["Be", 0.0185, 0.0014, 0.7718], ["Be", 0.1821, 0.1052, 0.8942], ["Be", 0.2176, 0.2111, 0.9491], ["O", 0.5337, 0.0427, 0.8898], ["Be", 0.1854, 0.8635, 0.6887], ["Be", 0.1369, 0.4607, 0.8157], ["O", 0.6481, 0.3802, 0.8927], ["Be", 0.7277, 0.7643, 0.8919], ["O", 0.4913, 0.5246, 0.962], ["O", 0.5153, 0.3008, 0.8056], ["Be", 0.819, 0.8604, 0.9498], ["O", 0.1251, 0.1423, 0.9219], ["Be", 0.5156, 0.4139, 0.7193], ["O", 0.9279, 0.5554, 0.8651], ["Be", 0.5854, 0.2078, 0.6799], ["Be", 0.6768, 0.34, 0.747], ["Be", 0.857, 0.9483, 0.8126], ["Be", 0.1311, 0.4172, 0.7659], ["O", 0.7044, 0.3462, 0.9585], ["Be", 0.3156, 0.6996, 0.8429], ["O", 0.1342, 0.759, 0.9619], ["O", 0.4958, 0.4724, 0.6523], ["Be", 0.6359, 0.4751, 0.8084], ["Be", 0.684, 0.8887, 0.7837], ["O", 0.0651, 0.7554, 0.7104], ["Be", 0.8258, 0.2406, 0.7147], ["O", 0.697, 0.8353, 0.8174], ["O", 0.365, 0.6876, 0.6546], ["O", 0.0225, 0.0628, 0.7362], ["O", 0.6176, 0.6332, 0.9114], ["O", 0.237, 0.8221, 0.7562], ["O", 0.6783, 0.0308, 0.7866], ["O", 0.3353, 0.5098, 0.9165], ["O", 0.7804, 0.6892, 0.9577], ["Be", 0.4665, 0.5315, 0.8984], ["O", 0.9229, 0.1619, 0.879], ["O", 0.7787, 0.0925, 0.7339], ["O", 0.9838, 0.9284, 0.8206], ["Be", 0.9522, 0.4858, 0.7475], ["O", 0.1541, 0.8731, 0.6543], ["Be", 0.2381, 0.9455, 0.7707], ["Be", 0.3474, 0.1292, 0.8587], ["Be", 0.3252, 0.1689, 0.6912], ["O", 0.9717, 0.967, 0.9628], ["O", 0.4767, 0.5396, 0.7334], ["Be", 0.8374, 0.1919, 0.8], ["Be", 0.5946, 0.4468, 0.8693], ["O", 0.2972, 0.6205, 0.961], ["La", 0.6347, 0.6989, 0.6877], ["O", 0.5376, 0.0088, 0.9588], ["O", 0.8682, 0.3524, 0.9148], ["Be", 0.3406, 0.3454, 0.6639], ["O", 0.1737, 0.0236, 0.6964], ["Be", 0.4434, 0.8494, 0.6732], ["Be", 0.2994, 0.7948, 0.8985], ["O", 0.9916, 0.4664, 0.653], ["O", 0.1577, 0.5905, 0.8332], ["O", 0.0166, 0.0179, 0.6498], ["Be", 0.1466, 0.6252, 0.95], ["Be", 0.044, 0.2248, 0.8028], ["Be", 0.8764, 0.9318, 0.6648], ["O", 0.0739, 0.8925, 0.7731], ["Be", 0.0167, 0.9788, 0.9307], ["Be", 0.1051, 0.0284, 0.8402], ["O", 0.6828, 0.5149, 0.8417], ["La", 0.4932, 0.1864, 0.9259], ["O", 0.7548, 0.4623, 0.7915], ["Be", 0.5285, 0.6012, 0.7644], ["O", 0.9827, 0.3135, 0.7865], ["Be", 0.7077, 0.0315, 0.9491], ["Be", 0.9676, 0.8691, 0.8895], ["O", 0.9735, 0.319, 0.6987], ["Be", 0.0242, 0.9789, 0.7089], ["O", 0.6422, 0.3233, 0.655], ["O", 0.7309, 0.8598, 0.6499], ["Be", 0.153, 0.0199, 0.6612], ["Be", 0.5527, 0.6983, 0.8074], ["Be", 0.8681, 0.0298, 0.7446], ["Be", 0.3321, 0.6491, 0.9242], ["Be", 0.6951, 0.0886, 0.6627], ["Be", 0.1131, 0.4147, 0.7162], ["Be", 0.1657, 0.8521, 0.9344], ["O", 0.6728, 0.8631, 0.8776], ["La", 0.7348, 0.2324, 0.872], ["O", 0.8745, 0.8845, 0.6965], ["O", 0.1115, 0.3213, 0.835], ["O", 0.2662, 0.522, 0.701], ["Be", 0.0129, 0.828, 0.8037], ["Be", 0.3215, 0.4292, 0.7188], ["Be", 0.6298, 0.4604, 0.6635], ["O", 0.2999, 0.1801, 0.6535], ["Be", 0.4341, 0.9033, 0.9364], ["La", 0.8673, 0.5698, 0.9138], ["Be", 0.5873, 0.9261, 0.8987], ["O", 0.7214, 0.0398, 0.9158], ["Be", 0.4844, 0.227, 0.7708], ["O", 0.9582, 0.6189, 0.7591], ["O", 0.2587, 0.1444, 0.8333], ["O", 0.3203, 0.1691, 0.9604], ["Be", 0.8361, 0.3275, 0.9496], ["O", 0.9003, 0.1095, 0.8205], ["O", 0.3139, 0.9175, 0.9232], ["O", 0.359, 0.3284, 0.6996], ["O", 0.4501, 0.801, 0.9158], ["O", 0.8624, 0.908, 0.9132], ["O", 0.9695, 0.6823, 0.8172], ["O", 0.4512, 0.1466, 0.6975], ["O", 0.8163, 0.3761, 0.7305], ["O", 0.6986, 0.8848, 0.9616], ["O", 0.5576, 0.8553, 0.6984], ["Be", 0.9818, 0.1913, 0.8484], ["O", 0.206, 0.339, 0.9612], ["Be", 0.2753, 0.5356, 0.6677], ["O", 0.8431, 0.1768, 0.6498], ["O", 0.3543, 0.0839, 0.781], ["La", 0.3551, 0.3991, 0.8244], ["Be", 0.6048, 0.8416, 0.8448], ["La", 0.3564, 0.7287, 0.7376], ["O", 0.3334, 0.8701, 0.6947], ["Be", 0.8965, 0.5873, 0.7893], ["O", 0.5476, 0.7505, 0.7716], ["O", 0.5557, 0.5578, 0.7954], ["Be", 0.813, 0.0062, 0.8955], ["Be", 0.4557, 0.9711, 0.8587], ["O", 0.0714, 0.0063, 0.8725], ["O", 0.5168, 0.996, 0.7362], ["La", 0.8991, 0.5592, 0.6886], ["Be", 0.3409, 0.4929, 0.9516], ["Be", 0.6261, 0.6193, 0.9447], ["O", 0.8333, 0.1862, 0.9615], ["O", 0.438, 0.0875, 0.8416], ["La", 0.0647, 0.3377, 0.9162], ["O", 0.5359, 0.3375, 0.7452], ["O", 0.096, 0.504, 0.7422], ["Be", 0.0347, 0.6133, 0.8403], ["O", 0.0027, 0.4806, 0.9598]]}, "structure_after_r2scan": {"lattice_angstrom": [[9.567, 5.524, 0.0], [-9.567, 5.524, 0.0], [0.0, 0.0, 45.792]], "sites_fractional": [["Ga", 0.0011, 0.4983, 0.6132], ["Ga", 0.1649, 0.8369, 0.6151], ["Ga", 0.0019, 0.004, 0.6099], ["Ga", 0.175, 0.3402, 0.6127], ["Ga", 0.3409, 0.673, 0.6134], ["Ga", 0.3346, 0.17, 0.6134], ["Ga", 0.5007, 0.5006, 0.6117], ["Ga", 0.6752, 0.8384, 0.6112], ["Ga", 0.5042, 0.9991, 0.6122], ["Ga", 0.6658, 0.3306, 0.6139], ["Ga", 0.8275, 0.6611, 0.6138], ["Ga", 0.8391, 0.1698, 0.6097], ["N", 0.1691, 0.6706, 0.6009], ["N", 0.3358, 0.0019, 0.6002], ["N", 0.1711, 0.1721, 0.5979], ["N", 0.3384, 0.5069, 0.598], ["N", 0.5054, 0.8346, 0.5981], ["N", 0.5015, 0.3328, 0.5987], ["N", 0.6665, 0.6665, 0.5982], ["N", 0.8372, 0.0044, 0.5964], ["N", 0.6685, 0.1684, 0.5985], ["N", 0.8334, 0.4968, 0.5993], ["N", 0.996, 0.8297, 0.5992], ["N", 0.0076, 0.3368, 0.5982], ["Ga", 0.1671, 0.6676, 0.5572], ["Ga", 0.3334, 0.0003, 0.5569], ["Ga", 0.1678, 0.1682, 0.5558], ["Ga", 0.3341, 0.5012, 0.5559], ["Ga", 0.5005, 0.833, 0.5559], ["Ga", 0.5002, 0.3329, 0.5562], ["Ga", 0.6668, 0.6664, 0.556], ["Ga", 0.8337, 0.0004, 0.5548], ["Ga", 0.6664, 0.1673, 0.556], ["Ga", 0.8331, 0.4994, 0.5566], ["Ga", 0.9991, 0.8317, 0.5565], ["Ga", 0.0019, 0.3343, 0.5558], ["N", 0.0, 0.5, 0.542], ["N", 0.1667, 0.8333, 0.542], ["N", 0.0, 0.0, 0.542], ["N", 0.1667, 0.3333, 0.542], ["N", 0.3333, 0.6667, 0.542], ["N", 0.3333, 0.1667, 0.542], ["N", 0.5, 0.5, 0.542], ["N", 0.6667, 0.8333, 0.542], ["N", 0.5, 0.0, 0.542], ["N", 0.6667, 0.3333, 0.542], ["N", 0.8333, 0.6667, 0.542], ["N", 0.8333, 0.1667, 0.542], ["Ga", 0.0, 0.5, 0.4993], ["Ga", 0.1667, 0.8333, 0.4993], ["Ga", 0.0, 0.0, 0.4993], ["Ga", 0.1667, 0.3333, 0.4993], ["Ga", 0.3333, 0.6667, 0.4993], ["Ga", 0.3333, 0.1667, 0.4993], ["Ga", 0.5, 0.5, 0.4993], ["Ga", 0.6667, 0.8333, 0.4993], ["Ga", 0.5, 0.0, 0.4993], ["Ga", 0.6667, 0.3333, 0.4993], ["Ga", 0.8333, 0.6667, 0.4993], ["Ga", 0.8333, 0.1667, 0.4993], ["N", 0.1667, 0.6667, 0.4853], ["N", 0.3333, 1.0, 0.4853], ["N", 0.1667, 0.1667, 0.4853], ["N", 0.3333, 0.5, 0.4853], ["N", 0.5, 0.8333, 0.4853], ["N", 0.5, 0.3333, 0.4853], ["N", 0.6667, 0.6667, 0.4853], ["N", 0.8333, 1.0, 0.4853], ["N", 0.6667, 0.1667, 0.4853], ["N", 0.8333, 0.5, 0.4853], ["N", 0.0, 0.8333, 0.4853], ["N", 1.0, 0.3333, 0.4853], ["Ga", 0.1667, 0.6667, 0.4426], ["Ga", 0.3333, 1.0, 0.4426], ["Ga", 0.1667, 0.1667, 0.4426], ["Ga", 0.3333, 0.5, 0.4426], ["Ga", 0.5, 0.8333, 0.4426], ["Ga", 0.5, 0.3333, 0.4426], ["Ga", 0.6667, 0.6667, 0.4426], ["Ga", 0.8333, 1.0, 0.4426], ["Ga", 0.6667, 0.1667, 0.4426], ["Ga", 0.8333, 0.5, 0.4426], ["Ga", 0.0, 0.8333, 0.4426], ["Ga", 1.0, 0.3333, 0.4426], ["N", 0.0, 0.5, 0.4286], ["N", 0.1667, 0.8333, 0.4286], ["N", 0.0, 0.0, 0.4286], ["N", 0.1667, 0.3333, 0.4286], ["N", 0.3333, 0.6667, 0.4286], ["N", 0.3333, 0.1667, 0.4286], ["N", 0.5, 0.5, 0.4286], ["N", 0.6667, 0.8333, 0.4286], ["N", 0.5, 0.0, 0.4286], ["N", 0.6667, 0.3333, 0.4286], ["N", 0.8333, 0.6667, 0.4286], ["N", 0.8333, 0.1667, 0.4286], ["Ga", 0.0, 0.5, 0.3859], ["Ga", 0.1667, 0.8333, 0.3859], ["Ga", 0.0, 0.0, 0.3859], ["Ga", 0.1667, 0.3333, 0.3859], ["Ga", 0.3333, 0.6667, 0.3859], ["Ga", 0.3333, 0.1667, 0.3859], ["Ga", 0.5, 0.5, 0.3859], ["Ga", 0.6667, 0.8333, 0.3859], ["Ga", 0.5, 0.0, 0.3859], ["Ga", 0.6667, 0.3333, 0.3859], ["Ga", 0.8333, 0.6667, 0.3859], ["Ga", 0.8333, 0.1667, 0.3859], ["N", 0.1667, 0.6667, 0.3719], ["N", 0.3333, 1.0, 0.3719], ["N", 0.1667, 0.1667, 0.3719], ["N", 0.3333, 0.5, 0.3719], ["N", 0.5, 0.8333, 0.3719], ["N", 0.5, 0.3333, 0.3719], ["N", 0.6667, 0.6667, 0.3719], ["N", 0.8333, 1.0, 0.3719], ["N", 0.6667, 0.1667, 0.3719], ["N", 0.8333, 0.5, 0.3719], ["N", 0.0, 0.8333, 0.3719], ["N", 1.0, 0.3333, 0.3719], ["H", 0.3333, 1.0, 0.3496], ["H", 0.1667, 0.1667, 0.3496], ["H", 0.3333, 0.5, 0.3496], ["H", 0.5, 0.8333, 0.3496], ["H", 0.6667, 0.6667, 0.3496], ["H", 0.6667, 0.1667, 0.3496], ["H", 0.8333, 0.5, 0.3496], ["H", 0.0, 0.8333, 0.3496], ["H", 1.0, 0.3333, 0.3496], ["Ga", 0.9975, 0.4973, 0.0003], ["Ga", 0.1587, 0.8217, 0.0002], ["Ga", 0.9951, 0.9957, 0.0016], ["Ga", 0.1664, 0.3318, 0.0018], ["Ga", 0.3291, 0.6611, 0.001], ["Ga", 0.3308, 0.1646, 0.0003], ["Ga", 0.4988, 0.501, 0.0018], ["Ga", 0.6658, 0.838, 0.0007], ["Ga", 0.5015, 0.0001, 0.9994], ["Ga", 0.6691, 0.3345, 0.9982], ["Ga", 0.8255, 0.6696, 0.9975], ["Ga", 0.8339, 0.1677, 0.0011], ["N", 0.1643, 0.6608, 0.0152], ["N", 0.3297, 0.9947, 0.0122], ["N", 0.1638, 0.1631, 0.0144], ["N", 0.3315, 0.4975, 0.0154], ["N", 0.4951, 0.8308, 0.0136], ["N", 0.5007, 0.3324, 0.013], ["N", 0.6641, 0.6696, 0.0146], ["N", 0.8328, 0.0023, 0.0155], ["N", 0.6646, 0.1671, 0.0142], ["N", 0.8322, 0.5047, 0.0125], ["N", 0.9956, 0.8278, 0.0138], ["N", 0.0007, 0.3331, 0.0146], ["Ga", 0.1663, 0.6657, 0.0571], ["Ga", 0.333, 0.9989, 0.056], ["Ga", 0.1661, 0.166, 0.057], ["Ga", 0.3332, 0.5, 0.0574], ["Ga", 0.4994, 0.8331, 0.0565], ["Ga", 0.5009, 0.3332, 0.0562], ["Ga", 0.6673, 0.6676, 0.0568], ["Ga", 0.8333, 0.0006, 0.0573], ["Ga", 0.6662, 0.167, 0.0565], ["Ga", 0.833, 0.5013, 0.0558], ["Ga", 0.9988, 0.8317, 0.0565], ["Ga", 0.0001, 0.3334, 0.057], ["N", 0.0, 0.5, 0.0707], ["N", 0.1667, 0.8333, 0.0707], ["N", 0.0, 0.0, 0.0707], ["N", 0.1667, 0.3333, 0.0707], ["N", 0.3333, 0.6667, 0.0707], ["N", 0.3333, 0.1667, 0.0707], ["N", 0.5, 0.5, 0.0707], ["N", 0.6667, 0.8333, 0.0707], ["N", 0.5, 0.0, 0.0707], ["N", 0.6667, 0.3333, 0.0707], ["N", 0.8333, 0.6667, 0.0707], ["N", 0.8333, 0.1667, 0.0707], ["Ga", 0.0, 0.5, 0.1134], ["Ga", 0.1667, 0.8333, 0.1134], ["Ga", 0.0, 0.0, 0.1134], ["Ga", 0.1667, 0.3333, 0.1134], ["Ga", 0.3333, 0.6667, 0.1134], ["Ga", 0.3333, 0.1667, 0.1134], ["Ga", 0.5, 0.5, 0.1134], ["Ga", 0.6667, 0.8333, 0.1134], ["Ga", 0.5, 0.0, 0.1134], ["Ga", 0.6667, 0.3333, 0.1134], ["Ga", 0.8333, 0.6667, 0.1134], ["Ga", 0.8333, 0.1667, 0.1134], ["N", 0.1667, 0.6667, 0.1274], ["N", 0.3333, 1.0, 0.1274], ["N", 0.1667, 0.1667, 0.1274], ["N", 0.3333, 0.5, 0.1274], ["N", 0.5, 0.8333, 0.1274], ["N", 0.5, 0.3333, 0.1274], ["N", 0.6667, 0.6667, 0.1274], ["N", 0.8333, 1.0, 0.1274], ["N", 0.6667, 0.1667, 0.1274], ["N", 0.8333, 0.5, 0.1274], ["N", 0.0, 0.8333, 0.1274], ["N", 1.0, 0.3333, 0.1274], ["Ga", 0.1667, 0.6667, 0.1702], ["Ga", 0.3333, 1.0, 0.1702], ["Ga", 0.1667, 0.1667, 0.1702], ["Ga", 0.3333, 0.5, 0.1702], ["Ga", 0.5, 0.8333, 0.1702], ["Ga", 0.5, 0.3333, 0.1702], ["Ga", 0.6667, 0.6667, 0.1702], ["Ga", 0.8333, 1.0, 0.1702], ["Ga", 0.6667, 0.1667, 0.1702], ["Ga", 0.8333, 0.5, 0.1702], ["Ga", 0.0, 0.8333, 0.1702], ["Ga", 1.0, 0.3333, 0.1702], ["N", 0.0, 0.5, 0.1841], ["N", 0.1667, 0.8333, 0.1841], ["N", 0.0, 0.0, 0.1841], ["N", 0.1667, 0.3333, 0.1841], ["N", 0.3333, 0.6667, 0.1841], ["N", 0.3333, 0.1667, 0.1841], ["N", 0.5, 0.5, 0.1841], ["N", 0.6667, 0.8333, 0.1841], ["N", 0.5, 0.0, 0.1841], ["N", 0.6667, 0.3333, 0.1841], ["N", 0.8333, 0.6667, 0.1841], ["N", 0.8333, 0.1667, 0.1841], ["Ga", 0.0, 0.5, 0.2269], ["Ga", 0.1667, 0.8333, 0.2269], ["Ga", 0.0, 0.0, 0.2269], ["Ga", 0.1667, 0.3333, 0.2269], ["Ga", 0.3333, 0.6667, 0.2269], ["Ga", 0.3333, 0.1667, 0.2269], ["Ga", 0.5, 0.5, 0.2269], ["Ga", 0.6667, 0.8333, 0.2269], ["Ga", 0.5, 0.0, 0.2269], ["Ga", 0.6667, 0.3333, 0.2269], ["Ga", 0.8333, 0.6667, 0.2269], ["Ga", 0.8333, 0.1667, 0.2269], ["N", 0.1667, 0.6667, 0.2408], ["N", 0.3333, 1.0, 0.2408], ["N", 0.1667, 0.1667, 0.2408], ["N", 0.3333, 0.5, 0.2408], ["N", 0.5, 0.8333, 0.2408], ["N", 0.5, 0.3333, 0.2408], ["N", 0.6667, 0.6667, 0.2408], ["N", 0.8333, 1.0, 0.2408], ["N", 0.6667, 0.1667, 0.2408], ["N", 0.8333, 0.5, 0.2408], ["N", 0.0, 0.8333, 0.2408], ["N", 1.0, 0.3333, 0.2408], ["H", 0.3333, 1.0, 0.2631], ["H", 0.1667, 0.1667, 0.2631], ["H", 0.3333, 0.5, 0.2631], ["H", 0.5, 0.8333, 0.2631], ["H", 0.6667, 0.6667, 0.2631], ["H", 0.6667, 0.1667, 0.2631], ["H", 0.8333, 0.5, 0.2631], ["H", 0.0, 0.8333, 0.2631], ["H", 1.0, 0.3333, 0.2631], ["O", 0.2288, 0.478, 0.791], ["Be", 0.9466, 0.3172, 0.6658], ["O", 0.221, 0.3867, 0.6522], ["O", 0.4391, 0.6849, 0.8337], ["Be", 0.0725, 0.7491, 0.7445], ["Be", 0.6227, 0.0798, 0.759], ["O", 0.3253, 0.1512, 0.8896], ["O", 0.4464, 0.4436, 0.8707], ["O", 0.57, 0.9636, 0.8411], ["O", 0.837, 0.9413, 0.7735], ["Be", 0.8263, 0.6161, 0.8506], ["O", 0.1751, 0.6355, 0.9153], ["O", 0.6799, 0.1515, 0.6926], ["Be", 0.6277, 0.0037, 0.714], ["Be", 0.4191, 0.008, 0.7113], ["O", 0.1065, 0.1604, 0.7838], ["O", 0.7764, 0.6068, 0.6526], ["O", 0.5393, 0.9864, 0.6513], ["O", 0.725, 0.2243, 0.8193], ["Be", 0.6571, 0.2937, 0.7997], ["O", 0.0433, 0.8537, 0.9174], ["Be", 0.1216, 0.1989, 0.7514], ["O", 0.316, 0.8087, 0.8653], ["O", 0.6155, 0.2086, 0.7699], ["Be", 0.618, 0.0578, 0.8157], ["Be", 0.3739, 0.1336, 0.8129], ["O", 0.8327, 0.7246, 0.8759], ["O", 0.6437, 0.4878, 0.6983], ["O", 0.1759, 0.3421, 0.7393], ["Be", 0.0088, 0.998, 0.7718], ["Be", 0.173, 0.0978, 0.8941], ["Be", 0.2112, 0.2067, 0.949], ["O", 0.5242, 0.0374, 0.8895], ["Be", 0.1809, 0.8602, 0.6881], ["Be", 0.1345, 0.4632, 0.817], ["O", 0.6376, 0.3746, 0.8918], ["Be", 0.7181, 0.7586, 0.8914], ["O", 0.4857, 0.5223, 0.9619], ["O", 0.503, 0.2953, 0.8064], ["Be", 0.813, 0.8566, 0.9497], ["O", 0.1187, 0.1374, 0.9218], ["Be", 0.5098, 0.4119, 0.7195], ["O", 0.918, 0.5505, 0.8645], ["Be", 0.5818, 0.2102, 0.6808], ["Be", 0.6754, 0.3509, 0.7516], ["Be", 0.8462, 0.9437, 0.813], ["Be", 0.1175, 0.4101, 0.7659], ["O", 0.6974, 0.3418, 0.9581], ["Be", 0.3071, 0.6977, 0.8428], ["O", 0.127, 0.7547, 0.962], ["O", 0.4932, 0.472, 0.6522], ["Be", 0.6229, 0.4693, 0.8073], ["Be", 0.6744, 0.885, 0.7837], ["O", 0.0616, 0.7514, 0.7098], ["Be", 0.8165, 0.2388, 0.7157], ["O", 0.6864, 0.83, 0.8173], ["O", 0.3611, 0.6858, 0.6545], ["O", 0.0143, 0.0603, 0.7362], ["O", 0.6101, 0.6279, 0.9112], ["O", 0.2272, 0.8185, 0.7563], ["O", 0.6672, 0.0265, 0.7866], ["O", 0.3286, 0.5058, 0.9163], ["O", 0.7747, 0.6858, 0.9574], ["Be", 0.4589, 0.5274, 0.8979], ["O", 0.915, 0.1575, 0.8793], ["O", 0.7703, 0.089, 0.7339], ["O", 0.9716, 0.9214, 0.8208], ["Be", 0.9439, 0.4796, 0.7482], ["O", 0.1535, 0.8752, 0.6538], ["Be", 0.2242, 0.9405, 0.7704], ["Be", 0.3351, 0.1196, 0.8581], ["Be", 0.3201, 0.1682, 0.6913], ["O", 0.9662, 0.9629, 0.9627], ["O", 0.4682, 0.539, 0.733], ["Be", 0.8228, 0.1836, 0.7991], ["Be", 0.5851, 0.4411, 0.868], ["O", 0.2897, 0.6152, 0.961], ["La", 0.6317, 0.6982, 0.6877], ["O", 0.5313, 0.0045, 0.9587], ["O", 0.8601, 0.3477, 0.9145], ["Be", 0.3372, 0.3449, 0.6637], ["O", 0.169, 0.0227, 0.6964], ["Be", 0.4404, 0.8479, 0.6729], ["Be", 0.2908, 0.7903, 0.8987], ["O", 0.99, 0.4658, 0.653], ["O", 0.1493, 0.5922, 0.8328], ["O", 0.0134, 0.0169, 0.6498], ["Be", 0.1388, 0.6206, 0.95], ["Be", 0.0295, 0.22, 0.802], ["Be", 0.8733, 0.9283, 0.6646], ["O", 0.061, 0.8874, 0.7731], ["Be", 0.0102, 0.9744, 0.9305], ["Be", 0.0933, 0.0215, 0.8401], ["O", 0.6747, 0.5089, 0.8403], ["La", 0.4857, 0.181, 0.9252], ["O", 0.7377, 0.4522, 0.7881], ["Be", 0.5189, 0.5987, 0.7639], ["O", 0.964, 0.2976, 0.7838], ["Be", 0.7007, 0.027, 0.949], ["Be", 0.9579, 0.8632, 0.8892], ["O", 0.9641, 0.3194, 0.6991], ["Be", 0.0198, 0.977, 0.7091], ["O", 0.6385, 0.3222, 0.6552], ["O", 0.7288, 0.8567, 0.6496], ["Be", 0.1501, 0.0199, 0.6612], ["Be", 0.5419, 0.6935, 0.8073], ["Be", 0.8601, 0.0277, 0.7446], ["Be", 0.3239, 0.6442, 0.9243], ["Be", 0.6903, 0.0888, 0.6629], ["Be", 0.1053, 0.4132, 0.7164], ["Be", 0.1575, 0.8476, 0.9345], ["O", 0.6635, 0.8574, 0.8774], ["La", 0.725, 0.2248, 0.8716], ["O", 0.8712, 0.8811, 0.6964], ["O", 0.0975, 0.3206, 0.8348], ["O", 0.2564, 0.5191, 0.7008], ["Be", 0.9982, 0.821, 0.8034], ["Be", 0.3137, 0.4269, 0.7185], ["Be", 0.6269, 0.4601, 0.6635], ["O", 0.2966, 0.1797, 0.6534], ["Be", 0.4265, 0.8988, 0.9366], ["La", 0.8563, 0.5639, 0.9132], ["Be", 0.5784, 0.9196, 0.8985], ["O", 0.712, 0.0337, 0.9157], ["Be", 0.4707, 0.2191, 0.7693], ["O", 0.9487, 0.6144, 0.7586], ["O", 0.2462, 0.137, 0.8331], ["O", 0.3156, 0.1664, 0.9601], ["Be", 0.8287, 0.3235, 0.9493], ["O", 0.8893, 0.105, 0.8207], ["O", 0.306, 0.9124, 0.9234], ["O", 0.3535, 0.3276, 0.6994], ["O", 0.4419, 0.7962, 0.9159], ["O", 0.855, 0.9038, 0.9132], ["O", 0.9517, 0.6728, 0.8164], ["O", 0.4451, 0.1452, 0.6974], ["O", 0.8062, 0.3704, 0.7324], ["O", 0.6931, 0.8811, 0.9615], ["O", 0.5538, 0.8544, 0.6982], ["Be", 0.9714, 0.188, 0.8484], ["O", 0.2009, 0.3352, 0.961], ["Be", 0.2683, 0.5334, 0.6675], ["O", 0.8386, 0.1766, 0.65], ["O", 0.3383, 0.0815, 0.7802], ["La", 0.3431, 0.3905, 0.8234], ["Be", 0.5942, 0.8359, 0.8447], ["La", 0.3489, 0.7266, 0.737], ["O", 0.3289, 0.8684, 0.6941], ["Be", 0.8811, 0.5804, 0.7882], ["O", 0.5387, 0.7477, 0.7714], ["O", 0.5444, 0.5529, 0.7949], ["Be", 0.8058, 0.0021, 0.8957], ["Be", 0.4451, 0.9652, 0.8585], ["O", 0.0613, 0.0004, 0.8723], ["O", 0.5081, 0.9922, 0.7358], ["La", 0.8925, 0.5515, 0.6896], ["Be", 0.3348, 0.4893, 0.9514], ["Be", 0.6202, 0.6165, 0.9445], ["O", 0.8273, 0.1826, 0.9611], ["O", 0.4238, 0.077, 0.8405], ["La", 0.0576, 0.3339, 0.9164], ["O", 0.528, 0.3378, 0.7459], ["O", 0.0887, 0.5019, 0.7424], ["Be", 0.0229, 0.6093, 0.8395], ["O", 0.9958, 0.4763, 0.9596]]}, "definitions": "The barrier for holes is the channel's valence edge less the insulator's, and that for electrons is the insulator's conduction edge less the channel's. By our own rule, the glass's valence edge passes over one filled level for every 20 anions, which in oxides usually puts it 0.2 to 0.7 eV under the highest, and with nitrogen can put it further. Its conduction edge passes over up to as many empty levels that are spread over fewer than ten atoms.", "run_times": ["r²SCAN and HSE06 on the channel's crystal (4 atoms): 11 s on 16 vCPUs (Intel Xeon).", "melt, quench and vibrations of the glass with PET-MAD, 6 runs (133 atoms): 3,466 to 3,728 s each on 4 vCPUs (AMD EPYC).", "r²SCAN relaxation of the glass in the DFT code, 6 runs (133 atoms): 137 to 280 s each on 16 vCPUs (Intel Xeon).", "levels of the glass in the DFT code, once with HSE06 and twice with dielectric-dependent PBE0, 6 runs (133 atoms): 236 to 399 s each on 16 vCPUs (Intel Xeon).", "melt and quench of the insulator on the channel with PET-MAD, 10 runs (333 atoms): 1,133 to 2,288 s each on 16 vCPUs (AMD EPYC, Intel Xeon).", "r²SCAN relaxation of the stack in the DFT code, 10 runs (423 atoms): 355 to 761 s each on 16 vCPUs (Intel Xeon)."]}